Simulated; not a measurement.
{"formula": "HfAu3", "space_group": "Pmmn", "property": "shifts of the vibrations at Γ with pressure", "method": {"name": "harmonic modes at Γ, from force constants by perturbation theory in r²SCAN, in cells with 2% less and more volume, with the shape and atoms relaxed", "program": "The DFT code, with our own scripts for the modes and their slopes", "known_error": "In our only test on a metal, Sb, the slope was nearly twice the measured one, while in 14 insulators without moments, half of 62 measured slopes, all under 10 cm⁻¹ per GPa, were met within 0.4."}, "notes": ["A Grüneisen parameter is −d ln ν/d ln V, and a slope is that times the frequency over the bulk modulus, both at zero pressure and 0 K.", "In our tests, two codes' Grüneisen parameters differed by up to 0.15 for lines above 170 cm⁻¹, and mostly by up to 0.4 for those from 90 to 150, and none under 90 was compared. For a line near 90 cm⁻¹ that pressure softens fast, they were −5.9 and −4.4.", "In our tests on 20 non-magnetic metals in r²SCAN, 1.5 times the k-points along each axis changed the highest line's Grüneisen parameter by 3% or less in 18, and by 10 and 14% in the other two.", "The k-points can move a metal's low modes far: in our tests a denser mesh raised one by half in one metal, and made a large imaginary one real in another.", "The values leave out spin–orbit coupling."], "caution": "Some of these results are doubtful; see the notes after them.", "structure": {"origin_choice": 2, "cell": {"a": 4.825, "b": 6.06, "c": 4.915}, "sites": [["Hf", "2a", 0.25, 0.25, 0.1605], ["Au", "2b", 0.25, 0.75, 0.1558], ["Au", "4e", 0.25, 0.5021, 0.6633]], "relaxed_in": "r²SCAN", "starting_structure": "a calculated one from the Materials Project"}, "values": {"highest_mode_slope_cm-1_per_GPa": 2.1, "highest_mode_gruneisen_parameter": 2.3, "least_gruneisen_parameter_of_modes_from_50_cm-1": 1.7, "modes": [{"frequency_cm-1": 51, "symmetry": "B3g", "allowed_in": "Raman", "gruneisen_parameter": 3.9, "slope_cm-1_per_GPa": 1.2, "kinetic_energy_and_motion": "Au 75%, Hf 25%"}, {"frequency_cm-1": 68, "symmetry": "Au", "allowed_in": "neither Raman nor infrared", "gruneisen_parameter": 3.2, "slope_cm-1_per_GPa": 1.3, "kinetic_energy_and_motion": "Au 100%"}, {"frequency_cm-1": 68, "symmetry": "Ag", "allowed_in": "Raman", "gruneisen_parameter": 1.7, "slope_cm-1_per_GPa": 0.7, "kinetic_energy_and_motion": "Au 87%"}, {"frequency_cm-1": 73, "symmetry": "B2g", "allowed_in": "Raman", "gruneisen_parameter": 3.1, "slope_cm-1_per_GPa": 1.4, "kinetic_energy_and_motion": "Au 73%, Hf 27%"}, {"frequency_cm-1": 83, "symmetry": "B3g", "allowed_in": "Raman", "gruneisen_parameter": 2.1, "slope_cm-1_per_GPa": 1.0, "kinetic_energy_and_motion": "Au 85%"}, {"frequency_cm-1": 90, "symmetry": "B2u", "allowed_in": "infrared", "gruneisen_parameter": 2.5, "slope_cm-1_per_GPa": 1.3, "kinetic_energy_and_motion": "Au 92%"}, {"frequency_cm-1": 90, "symmetry": "Ag", "allowed_in": "Raman", "gruneisen_parameter": 3.2, "slope_cm-1_per_GPa": 1.7, "kinetic_energy_and_motion": "Au 78%, Hf 22%"}, {"frequency_cm-1": 95, "symmetry": "B2u", "allowed_in": "infrared", "gruneisen_parameter": 3.5, "slope_cm-1_per_GPa": 2.0, "kinetic_energy_and_motion": "Au 99%"}, {"frequency_cm-1": 96, "symmetry": "B2g", "allowed_in": "Raman", "gruneisen_parameter": 1.8, "slope_cm-1_per_GPa": 1.1, "kinetic_energy_and_motion": "Au 60%, Hf 40%"}, {"frequency_cm-1": 99, "symmetry": "B3u", "allowed_in": "infrared", "gruneisen_parameter": 3.2, "slope_cm-1_per_GPa": 1.9, "kinetic_energy_and_motion": "Au 95%"}, {"frequency_cm-1": 101, "symmetry": "B3g", "allowed_in": "Raman", "gruneisen_parameter": 3.2, "slope_cm-1_per_GPa": 2.0, "kinetic_energy_and_motion": "Au 61%, Hf 39%"}, {"frequency_cm-1": 108, "symmetry": "B2u", "allowed_in": "infrared", "gruneisen_parameter": 3.1, "slope_cm-1_per_GPa": 2.0, "kinetic_energy_and_motion": "Hf 68%, Au 32%"}, {"frequency_cm-1": 111, "symmetry": "Ag", "allowed_in": "Raman", "gruneisen_parameter": 2.8, "slope_cm-1_per_GPa": 1.8, "kinetic_energy_and_motion": "Au 59%, Hf 41%"}, {"frequency_cm-1": 112, "symmetry": "B1u", "allowed_in": "infrared", "gruneisen_parameter": 2.8, "slope_cm-1_per_GPa": 1.9, "kinetic_energy_and_motion": "Au 98%"}, {"frequency_cm-1": 116, "symmetry": "B1g", "allowed_in": "Raman", "gruneisen_parameter": 2.5, "slope_cm-1_per_GPa": 1.8, "kinetic_energy_and_motion": "Au 100%"}, {"frequency_cm-1": 121, "symmetry": "B3g", "allowed_in": "Raman", "gruneisen_parameter": 2.8, "slope_cm-1_per_GPa": 2.0, "kinetic_energy_and_motion": "Au 79%, Hf 21%"}, {"frequency_cm-1": 121, "symmetry": "B3u", "allowed_in": "infrared", "gruneisen_parameter": 2.6, "slope_cm-1_per_GPa": 1.9, "kinetic_energy_and_motion": "Hf 72%, Au 28%"}, {"frequency_cm-1": 124, "symmetry": "B1u", "allowed_in": "infrared", "gruneisen_parameter": 2.2, "slope_cm-1_per_GPa": 1.7, "kinetic_energy_and_motion": "Hf 53%, Au 47%"}, {"frequency_cm-1": 139, "symmetry": "B1u", "allowed_in": "infrared", "gruneisen_parameter": 2.4, "slope_cm-1_per_GPa": 2.0, "kinetic_energy_and_motion": "Au 78%, Hf 22%"}, {"frequency_cm-1": 147, "symmetry": "B2g", "allowed_in": "Raman", "gruneisen_parameter": 2.7, "slope_cm-1_per_GPa": 2.4, "kinetic_energy_and_motion": "Au 66%, Hf 34%"}, {"frequency_cm-1": 156, "symmetry": "Ag", "allowed_in": "Raman", "gruneisen_parameter": 2.3, "slope_cm-1_per_GPa": 2.1, "kinetic_energy_and_motion": "Au 76%, Hf 24%"}], "bulk_modulus_GPa": 167, "percent_change_of_axes_for_1_percent_of_volume": {"a": 0.33, "b": 0.43, "c": 0.24}}, "ground_state": {"method": "r²SCAN", "program": "dft", "energy_above_hull_meV_per_atom": 0, "magnetic_order": "none"}, "notes_on_the_results": {"notes": ["If it's really a metal, free electrons largely hide the infrared lines.", "A separate calculation of its harmonic spectrum, by frozen waves, found no imaginary mode at its own wavevectors."]}, "run_times": {"this_property": ["r²SCAN relaxation in a fixed cell, 8 runs (8 atoms, 588 k-points): from 11 s (2 steps) to 17 s (4 steps) on 16 vCPUs, summing to 1.9 min.", "r²SCAN DFPT Γ-point phonons with their ground state, 3 runs (8 atoms, 588 k-points): 8.4 to 12 min each on 16 vCPUs, summing to 31 min.", "Together these used 8.9 vCPU-hours."]}}